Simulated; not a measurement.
{"formula": "Sr2In2O5", "space_group": "C2/m", "property": "surface energy and band edges", "of": {"face": "(0 1 0)", "termination": "Sr2In2O5, with Sr2In2O5 at 2.06 Å beneath it as cut"}, "method": {"name": "r²SCAN on a slab, with HSE06 for the band edges that are marked so", "program": "dft", "known_error": "In our tests on ten faces, ionisation energies were on average 0.4 eV off in HSE06 and 0.8 in r²SCAN, and up to 1.1 and 1.7 too low (MgO), and seven faces' affinities 0.3 and 0.4 eV off on average, and up to 0.9 and 1.2; the surface energy is untested."}, "notes": ["The band edges are the crystal's own, and leave out the face's states in the gap.", "The cut breaks 12.4 Sr–O (2.56 to 2.60 Å) and 6.2 In–O (2.15 Å) bonds per nm², for the two new faces together.", "The slab is bare and stoichiometric. A learned potential (PET-OMat) chose its cut and starting positions, from which r²SCAN relaxed it, with its middle held. A reconstruction may have been missed.", "The remaining notes are on the crystal's structure and ground state.", "The gap of an oxide of Zn, Cd, In or tetravalent Sn in r²SCAN is often half the real one."], "caution": "The crystal's structure or ground state is in some doubt; see the notes after the results.", "structure": {"cell": {"a": 11.621, "b": 4.124, "c": 6.694, "beta": 123.84}, "sites": [["Sr", "4i", 0.3756, 0, 0.7252], ["In", "4i", 0.1117, 0, 0.8079], ["O", "2a", 0, 0, 0], ["O", "4i", 0.122, 0, 0.4998], ["O", "4i", 0.3497, 0, 0.0836]], "relaxed_in": "r²SCAN", "starting_structure": "a calculated one from the Alexandria database", "slab": {"atoms": 72, "thickness_A": 16.5, "surface_cell": {"a": 6.69, "b": 9.65, "gamma": 88.7}}}, "values": {"surface_energy_J_per_m2": 1.04, "ionisation_energy_eV": 4.59, "electron_affinity_eV": 2.37, "ionisation_energy_hse06_eV": 5.12, "electron_affinity_hse06_eV": 2.08, "gap_at_face_eV": 2.02, "filled_surface_states_above_valence_top_eV": 0.2, "tensile_surface_stress_averaged_over_directions_N_per_m": 1.9, "outer_atoms_move_out_from_slab_middle_A": {"Sr": -0.03, "In": -0.08, "O": {"least": -0.12, "greatest": 0.07}}}, "ground_state": {"method": "r²SCAN", "program": "dft", "energy_above_hull_meV_per_atom": 87, "magnetic_order": "none"}, "notes_on_the_results": {"notes": ["The remaining notes are on the crystal's structure and ground state.", "Another structure of this formula, a measured one (COD 2002271) in space group Ima2, lies 41 meV per atom below the crystal."]}, "run_times": {"this_property": ["The learned potential PET-OMat, first guess at the structure, which DFT may not use (9 atoms): 7 s on 4 vCPUs (AMD EPYC).", "The learned potential PET-OMat, screening and relaxations of candidate slabs, 3 runs (at most 128 atoms): from 27 s (1 face) to 3.6 min (15 faces) on 16 vCPUs (Intel Xeon), summing to 4.9 min.", "r²SCAN relaxation in a fixed cell, 6 runs (cell with vacuum): from 11 s (45 atoms, 12 k-points, 4 steps) to 52 s (54 atoms, 8 k-points, 6 steps) on 16 vCPUs, summing to 2.8 min.", "r²SCAN single point, 6 runs: from 7 s (9 atoms, 75 k-points) to 49 s (45 atoms, 4 k-points, cell with vacuum) on 4 vCPUs (Intel Xeon), summing to 2.6 min.", "r²SCAN single point, 6 runs (cell with vacuum): from 7 s (45 atoms, 15 k-points) to 28 s (54 atoms, 6 k-points) on 16 vCPUs, summing to 1.7 min.", "r²SCAN single point with band energies, 3 runs (cell with vacuum): from 28 s (72 atoms, 9 k-points, bands at 17 k-points) to 44 s (45 atoms, 15 k-points, bands at 26 k-points) on 16 vCPUs, summing to 1.8 min.", "r²SCAN single point with band energies, 2 runs (9 atoms, bands at 1 k-point): 7 s (45 k-points) and 8 s (72 k-points) on 4 vCPUs (Intel Xeon).", "HSE06 single point with band energies (9 atoms, 72 k-points, bands at 3 k-points): 6 s on 16 vCPUs (AMD EPYC).", "HSE06 single point, 3 runs (cell with vacuum): from 34 s (27 atoms, 6 k-points) to 2.3 min (54 atoms, 6 k-points) on 16 vCPUs (Intel Xeon), summing to 3.8 min.", "Together these used 4.2 vCPU-hours.", "These runs were for 3 cuts of its faces together."]}}